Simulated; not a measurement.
{"formula": "MgMnHfS4", "space_group": "Imma", "property": "Bader charges", "method": {"name": "r²SCAN, with Bader's analysis of the density", "program": "our DFT code", "known_error": "In our tests on over 100 crystals, our DFT code's and VASP's mean charges of an element differed by 0.01 e in the median, and by about 0.3 e at most, in perchlorates, where our DFT code's match a calculation with all the electrons."}, "notes": ["A Bader charge is not an oxidation state: in a salt it's usually smaller, and in an alloy it also counts how the atoms share the space.", "Our own script averages the atoms' charges, and gives any maximum of the density on a bond between two like atoms of a non-metal or metalloid to those atoms.", "The values leave out spin–orbit coupling.", "The remaining notes are on the crystal's structure and ground state.", "r²SCAN can choose the wrong magnetic order, or give one to a crystal that really has none."], "caution": "The crystal's structure or ground state is in some doubt; see the notes after the results.", "structure": {"cell": {"a": 7.431, "b": 7.496, "c": 10.738}, "sites": [["Mg", "4e", 0, 0.25, 0.6403], ["Mn", "4c", 0.25, 0.25, 0.25], ["Hf", "4a", 0, 0, 0], ["S", "8h", 0, 0.0189, 0.2354], ["S", "8i", 0.2361, 0.25, 0.0016]], "relaxed_in": "r²SCAN", "starting_structure": "a calculated one from the Alexandria database"}, "values": {"mean_charges_e": {"Mg": 1.68, "Mn": 1.31, "Hf": 2.3, "S": -1.32}, "mean_basin_volumes_Å3": {"Mg": 6.6, "Mn": 11.5, "Hf": 12.3, "S": 29.8}}, "ground_state": {"method": "r²SCAN", "program": "our DFT code", "energy_above_hull_meV_per_atom": 44, "magnetic_order": "antiferromagnetic"}, "notes_on_the_results": {"notes": ["The remaining notes are on the crystal's structure and ground state.", "Without a U, the gap in r²SCAN of a compound with moments on an open d shell can be several times too narrow."]}, "run_times": {"this_property": ["Our DFT code, r²SCAN single point with Bader charges (28 atoms, 64 k-points, spin-polarised): 42 s on 16 vCPUs (AMD EPYC)."]}}